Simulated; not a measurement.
{"formula": "Na2Mg3H8", "space_group": "C2/m", "property": "refractive index and optical absorption", "method": {"name": "r²SCAN by independent particles, moved to HSE06's gap, without excitons, local fields, phonons or spin–orbit coupling", "program": "dft", "known_error": "In our tests on 54 crystals with direct gaps over 1.2 eV, it missed the refractive index measured below the gap by 3% on average, while Abbe numbers were about a quarter too high, and absorption near the edge was often only half the measured."}, "notes": ["Coordinates of k are in the reciprocal axes of the conventional cell.", "The remaining notes are on the crystal's structure and ground state.", "The gap in r²SCAN is typically 20 to 30% too narrow, by our tests."], "structure": {"cell": {"a": 10.968, "b": 6.069, "c": 5.086, "beta": 110.7}, "sites": [["Na", "4i", 0.2837, 0, 0.8465], ["Mg", "2a", 0, 0, 0], ["Mg", "4h", 0, 0.2612, 0.5], ["H", "4i", 0.0961, 0, 0.413], ["H", "4i", 0.3944, 0, 0.5513], ["H", "8j", 0.1037, 0.2175, 0.8925]], "relaxed_in": "r²SCAN", "starting_structure": "a calculated one from the Alexandria database"}, "values": {"refractive_index_at_long_wavelengths": 1.71, "electronic_permittivity": 2.92, "refractive_index_at_589_nm": 1.75, "refractive_index_at_589_nm_by_polarisation": {"nearly perpendicular to the bc plane": 1.72, "at 5° from c": 1.76, "along b": 1.78}, "birefringence_at_long_wavelengths": 0.052, "birefringence_at_589_nm": 0.061, "abbe_number": 24, "onset_of_direct_absorption_at_1_per_μm_eV": 5.16, "onset_above_band_gap_eV": 0.36, "onset_of_direct_absorption_at_10_per_μm_eV": 5.62, "direct_absorption_at_589_nm_per_μm": 0, "efficiency_of_an_ideal_solar_cell_0.5_μm_thick_by_direct_absorption_percent": 0.0}, "ground_state": {"method": "r²SCAN", "program": "dft", "energy_above_hull_meV_per_atom": 9, "magnetic_order": "none"}, "notes_on_the_results": {"notes": ["Every transition is moved up by 0.55 eV, which makes the least direct gap 5.11 eV, as in HSE06. The band gap in HSE06 is 4.80 eV, and without phonons nothing is absorbed between the two.", "The transition across r²SCAN's least direct gap, at a point near k = (0.86, 0, −0.46), is weak: its Kane energy 2|p|²/m is 0.21 eV, as a mean over polarisations. The first transition at that point whose mean Kane energy is 1 eV or more lies 1.53 eV higher.", "Some polarisation reaches 1 per μm at 5.12 eV, and at 5.49 eV all of them do, a spread of 0.37 eV. The first polarisation lies along b and the last at 41° from c, 90° apart.", "Up to 12 eV, the mean ε₂, smoothed by 0.1 eV, has a peak of 8.2 at 7.4 eV.", "The onsets share the error of HSE06's gap. In our tests on crystals other than halides to which it gave 4 to 6 eV, HSE06 missed 14 measured band gaps by 0.4 eV on average, nearly always too narrow, and 28 edges of absorption by as much, either way."]}, "run_times": {"this_property": ["HSE06 single point with band energies (13 atoms, 32 k-points, bands at 7 k-points): 7 s on 16 vCPUs (AMD EPYC).", "r²SCAN single point with independent-particle optics (13 atoms, 120 k-points, 60-point k-mesh for the optics, 65 bands, k·p interpolation between the k-points): 60 s on 4 vCPUs (Intel Xeon).", "r²SCAN single point with independent-particle optics (13 atoms, 120 k-points, 1 k-point for the optics, 24 empty bands): 17 s on 4 vCPUs (Intel Xeon).", "Together these used 7.0 vCPU-minutes."]}}